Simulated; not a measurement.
{"formula": "FeClF6", "space_group": "P2_1", "property": "effective masses", "method": {"name": "r²SCAN+U+rVV10 without spin–orbit coupling or phonons, as the bare bands' conductivity masses, averaged over each edge's carriers at 300 K", "program": "The DFT code and BoltzTraP2 26.3.1"}, "notes": ["The layers lie in the ab plane.", "A carrier's mass is the harmonic mean over directions.", "The distance to the next band is the least at one k-point, among the states within 0.1 eV of the edge.", "The moments are held in their order, which a real crystal may have lost at 300 K. Another order, even of nearly the same energy, can halve or double a heavy mass.", "Values are capped at 50 mₑ. A heavier mass is only rough, and the interpolation's noise can make it far too light.", "These masses can depend strongly on the U, and with the same U two codes differed by a quarter in one of our tests. Real carriers in such a crystal may hop as small polarons, which are left out.", "Coordinates of k are in the reciprocal axes of the conventional cell.", "The remaining notes are on the crystal's structure and ground state.", "In our tests on five chlorides and bromides, the gap in r²SCAN with a U was up to 1.5 eV too narrow. We have tested no fluoride, whose gap may be several eV too narrow.", "r²SCAN+U+rVV10 can choose the wrong magnetic order, or give one to a crystal that really has none."], "caution": "Some of these results are doubtful; see the notes after them.", "values": {"electron_mass_mₑ": "over 50", "electron_masses_by_direction_mₑ": {"along b": "over 50", "at 2° from a": "over 50", "at 2° from the normal to the ab plane": "over 50"}, "electron_mass_within_layers_mₑ": "over 50", "electron_density_of_states_mass_mₑ": 29, "effective_density_of_conduction_states_at_300_K_per_cm3": 3.9e+21, "conduction_bottom_at": "near k = (0.33, 0.33, −0.14)", "distance_to_the_next_conduction_band_of_its_spin_eV": 0.05, "hole_mass_mₑ": 16, "hole_masses_by_direction_mₑ": {"along b": 7.7, "at 4° from a": 21, "at 4° from the normal to the ab plane": "over 50"}, "hole_mass_within_layers_mₑ": 11, "hole_density_of_states_mass_mₑ": 12, "effective_density_of_valence_states_at_300_K_per_cm3": 1e+21, "valence_top_at": "zone-boundary point k = (0.5, 0, −0.5)", "distance_to_the_next_valence_band_of_its_spin_eV": 0.07}, "structure": {"cell": {"a": 4.764, "b": 4.624, "c": 10.783, "beta": 106.25}, "sites": [["Fe", "2a", 0.208, 0, 0.4314], ["Cl", "2a", -0.0628, 0.4432, 0.1747], ["F", "2a", -0.0601, 0.7844, 0.2964], ["F", "2a", -0.0745, 0.1753, 0.0727], ["F", "2a", 0.1022, 0.7638, 0.56], ["F", "2a", 0.3466, 0.101, 0.9251], ["F", "2a", 0.2861, 0.2368, 0.2961], ["F", "2a", 0.475, 0.2375, 0.5607]], "relaxed_in": "r²SCAN+U+rVV10 (U = 2.5 eV on Fe)", "starting_structure": "a guess, made by putting other elements into another crystal's structure, and relaxing or resizing it with learned potentials"}, "ground_state": {"method": "r²SCAN+U+rVV10", "program": "dft", "energy_above_hull_meV_per_atom": 30, "magnetic_order": "antiferromagnetic"}, "notes_on_the_results": {"notes": ["Electrons, whose edge lies at a point near k = (0.33, 0.33, −0.14): 56 mₑ along b, 140 at 2° from a and 570 at 2° from the normal to the ab plane, with a harmonic mean of 110. Within the layers the mass runs from 56 mₑ along b to 140 along a, with a harmonic mean of 80. Their density-of-states mass, with all bands and valleys, is 28.9 mₑ. At the edge's own wavevector, the next band of its spin lies 0.11 eV higher. Among the states within 0.1 eV of the edge, that vertical distance falls to about 0.05 eV.", "Holes, whose edge lies at the zone-boundary point k = (0.5, 0, −0.5): 7.72 mₑ along b, 20.6 at 4° from a and 130 at 4° from the normal to the ab plane, with a harmonic mean of 16.2. Within the layers the mass runs from 7.72 mₑ along b to 20.7 along a, with a harmonic mean of 11.2. Their density-of-states mass, with all bands and valleys, is 11.8 mₑ. At the edge's own wavevector, the next band of its spin lies 0.10 eV lower. Among the states within 0.1 eV of the edge, that vertical distance falls to about 0.07 eV.", "The remaining notes are on the crystal's structure and ground state.", "The crystal's relaxation moved far from the starting structure."], "on_the_method": {"known_error": "We have no test on magnets or on bands as narrow as its electrons' and holes', whose masses depend strongly on the functional and the U, and whose real carriers often hop as small polarons."}}, "run_times": {"this_property": ["r²SCAN+U+rVV10 single point with band energies, 5 runs (16 atoms, 168 k-points, spin-polarised): from 38 s (bands at 127 k-points) to 1.7 min (bands at 320 k-points) on 16 vCPUs, summing to 4.4 min.", "BoltzTraP2, band interpolation and Boltzmann transport (16 atoms, 14 bands, 212 irreducible k-points): 6 s on 4 vCPUs (AMD EPYC).", "Together these used 71 vCPU-minutes."]}}